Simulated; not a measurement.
{"subject": "A step of wet etching: the Si–O bond of Si(OH)₃–OB(OH)₂, attacked in water by water, helped by H₃PO₄, with 3 further water molecules", "context": "The cluster is a free molecule that stands for one site of borosilicate glass, with no lattice to hold it. The etchant is met in hot phosphoric acid. Clusters and etchants are crossed systematically, so this needn't be a workable etch, and one step's rate isn't a film's etch rate.", "cluster_smiles": "OB(O)[O:2][Si:1](O)(O)O", "etchant_smiles": "[OH2:3].OP(O)(O)=O", "numbered_atoms": "1 is the centre, 2 leaves it, and 3 or an atom like it attacks. Protons on N, O, S and halogens are free to move, so the names are of the starting forms.", "total_charge": 0, "method": {"search": "A learned potential (OrbMol-v2), with a correction for the solvent that we fitted to DFT, searched at random for the complexes, intermediates and saddles, with protons passing directly or by way of the other molecules. It kept only paths on which the named etchant breaks the named bond, though a water may bind the centre too, and which leave the cluster's other bonds whole. So an attack by another of the molecules, on another bond or on a capping group may be faster. Most of that search ran on a quicker network that we taught to copy the potential, which then refined the lowest. All structures are closed shells, so no path by way of radicals, or of the solid's own electrons and holes, was searched.", "structures_and_vibrations": "B3LYP-D4 in PySCF, in a C-PCM continuum of water with SMD's radii (but at least 2 Å for metals), then converged the lowest candidates, followed each saddle downhill to both its ends by relaxations in short steps, and gave the vibrations, by differences of its forces. Its basis is def2-SVP on H to F, and def2-TZVP on heavier atoms without the main groups' f functions, with diffuse functions on N, chalcogens and halogens. Every structure, vibration and energy here is from DFT or beyond. ", "energies": "Final energies are single points by PySCF, in the def2-TZVPD basis with density fitting, in SMD's continuum of water at 25 °C, with SMD18's radii for Br and I and at least 2 Å for each metal. Elements past Kr have def2's scalar-relativistic core potentials, and there is no other relativity, no spin–orbit coupling and no counterpoise correction. The second continuum is C-PCM, with 1.2 times the van der Waals radii (1.32 Å for H, and at least 2.4 Å for metals) and no surface tensions. The values in a vacuum are on the same structures. There most ions with two or more negative charges don't bind their last electrons, which only the basis holds in. CCSD(T) is a composite estimate of its basis limit in a vacuum, with ωB97M-V's solvation energy added: Hartree–Fock in quadruple zeta, MP2's correlation extrapolated from triple and quadruple zeta (both by PySCF), and Psi4's DLPNO-CCSD(T) less its local MP2 in triple zeta, with its normal cut-offs, but for a tight one on pairs and looser ones on triples. The bases are jun-cc-pV(n+d)Z for H, B to F and Al to Cl, cc-pwCVnZ for the d block, and aug-cc-pwCVnZ less its highest diffuse shell for the heavier p block, with core potentials from Cu on. The d block's outer cores and the heavier p block's d shells are correlated, and other cores are frozen. On 14 small reactions of ours, the local approximation was 0.014 eV (0.6% of their mean size) from canonical CCSD(T) on average, and at most 0.04 eV (3%), and bound every complex a little too weakly.", "charges_and_bond_orders": "Charges, Wiberg's bond orders (both in intrinsic atomic orbitals) and frontier levels are ωB97M-V's in SMD. Atoms are numbered by their lines in that point's own structure, and angles are in degrees.", "free_energies": "A free energy adds to each method's energy the zero-point and thermal terms of a rigid rotor and harmonic oscillator, with Grimme's free-rotor entropy for soft modes, at 1 mol/L. Each state is the lowest arrangement that was found for it, with no symmetry number or entropy of conformers, so values are for one bond. Changes of conformer and of hydrogen bonds, the moves of protons away from an intermediate's centre or within the reactants' and products' complexes, and a metal's uptake of water are all taken to be fast.", "barriers_and_rates": "The barrier is the largest rise in free energy along the path, from the separate reactants, their complex, or any intermediate that is reached before that rise's top. B3LYP-D4, with estimated thermal terms, judges which minima off the path are so reached. But where such a minimum seemed deep enough to raise the barrier, and its way in lay within about 30 kJ/mol of that top, ωB97M-V at 25 °C settles it for all methods. Every method's barrier is along the path that is lowest by ωB97M-V, which needn't be its own lowest. Rates are Eyring's, with no tunnelling or recrossing. The continuum is that of pure water at 25 °C at every temperature, which is a rough stand-in for a hot or concentrated bath, and its own entropy is counted in the energy. Bringing molecules together costs a gas's entropy here, so a barrier from the separate reactants probably grows too fast with temperature, by roughly 15 kJ/mol in 100 K, and these rates give no reliable activation energy."}, "known_errors": "These calculations missed their check against measurements, in every method. On 31 measured rates of molecules in water, ωB97M-V's barriers are 13 kJ/mol (17%) off on average, which is over a hundredfold in rate. It orders 49 of 53 clearly different pairs of molecules' rates rightly, but its differences are about as far off as the measured ones are large. Against 19 etch rates of Si, Ge and their compounds, each taken as one site's barrier, it's 27 kJ/mol (30%) off, and orders only 16 of 21 clear pairs rightly, so it doesn't predict selectivities. Its 22 activation energies are 30 kJ/mol (51%) too low on average. No molecule tested an oxidation, fluoride's attack on Si, or any bond of Si or Ge but Si–O, and nothing tested HfO₂, ZrO₂, a low-k film or any III–V compound but AlN. For Si–O bonds, ωB97M-V's barriers are 13 kJ/mol (19%) too high on average for four methylsiloxanes with H₃O⁺ and OH⁻, but 30 (30%) too low against six etch rates of silica. Water's own path also runs in such a bath, so a barrier above water's doesn't mean that this etchant slows the step. In our own tests, three new searches in place of the one, with an earlier and less thorough way of following them up, moved 102 barriers by 4 kJ/mol (6%) on average, 13 of them by over 10, and by at most 26. Converging and vibrating the structures again in a triple-zeta basis on every atom moved 21 smaller cases' barriers by 1.2 kJ/mol (1.4%) on average, and by at most 4. The forces leave out the grid's response. Adding it, on a finer grid, moved 34 structures' free energies by 0.3 kJ/mol on average (0.4% of a typical barrier), and by at most 3.", "separate_reactants": {"about": "The zero of every level is the cluster alone at 1 mol/L, and the etchant together with its waters at 1 mol/L, each in the continuum.", "cluster": {"centre": "Si5", "centre's_charge": 1.98, "centre's_neighbours": [{"atoms": "Si5–O4", "group": "O(B), which leaves", "length_ang": 1.634, "bond_order": 0.67, "charge": -0.89, "hydrogen_bonds_accepted": 0}, {"atoms": "Si5–O6", "group": "OH", "length_ang": 1.635, "bond_order": 0.75, "charge": -0.91, "hydrogen_bonds_accepted": 0, "angle_from_the_leaving_atom": 105}, {"atoms": "Si5–O7", "group": "OH", "length_ang": 1.631, "bond_order": 0.76, "charge": -0.91, "hydrogen_bonds_accepted": 0, "angle_from_the_leaving_atom": 113}, {"atoms": "Si5–O8", "group": "OH", "length_ang": 1.629, "bond_order": 0.76, "charge": -0.91, "hydrogen_bonds_accepted": 0, "angle_from_the_leaving_atom": 109}], "highest_filled_eV": -11.565, "lowest_empty_eV": 0.49}, "etchant_with_its_waters": {"molecules": "H₃PO₄ + 4 H₂O", "highest_filled_eV": -11.133}}, "mechanism": "associative: the centre takes a new group, and the bond breaks afterwards", "lowest_path_found": [{"point": "the reactants' complex", "molecules": "BSiH₅O₆ + H₃PO₄ + 4 H₂O", "free_energy_at_25_C_kJ_per_mol": {"ωB97M-V": 19.0, "PBE0-D3(BJ)": 15.2, "r²SCAN-D4": 14.0, "LC-ωPBE-D3(BJ)": 20.4}, "energy_without_thermal_terms_by_ωB97M-V_kJ_per_mol": -45.9, "centre": "Si5", "centre's_charge": 1.96, "centre's_neighbours": [{"atoms": "Si5–O4", "group": "O(B), which leaves", "length_ang": 1.62, "bond_order": 0.7, "charge": -0.86, "hydrogen_bonds_accepted": 0}, {"atoms": "Si5–O6", "group": "OH", "length_ang": 1.633, "bond_order": 0.76, "charge": -0.91, "hydrogen_bonds_accepted": 0, "angle_from_the_leaving_atom": 110}, {"atoms": "Si5–O7", "group": "OH", "length_ang": 1.645, "bond_order": 0.72, "charge": -0.89, "hydrogen_bonds_accepted": 1, "angle_from_the_leaving_atom": 110}, {"atoms": "Si5–O8", "group": "OH", "length_ang": 1.623, "bond_order": 0.78, "charge": -0.93, "hydrogen_bonds_accepted": 0, "angle_from_the_leaving_atom": 112}], "imaginary_modes_counted_as_real_per_cm": ["38i"]}, {"point": "saddle 1", "what": "Between the two ends of its descents, Si5–O15 forms.", "unstable_mode_per_cm": "152i", "that_mode_mostly_changes": ["Si5–O15"], "free_energy_at_25_C_kJ_per_mol": {"ωB97M-V": 64.8, "PBE0-D3(BJ)": 67.8, "r²SCAN-D4": 62.3, "LC-ωPBE-D3(BJ)": 70.7}, "energy_without_thermal_terms_by_ωB97M-V_kJ_per_mol": -11.8, "centre": "Si5", "centre's_charge": 1.91, "centre's_neighbours": [{"atoms": "Si5–O4", "group": "O(B), which leaves", "length_ang": 1.676, "bond_order": 0.62, "charge": -0.87, "hydrogen_bonds_accepted": 0}, {"atoms": "Si5–O6", "group": "OH", "length_ang": 1.647, "bond_order": 0.72, "charge": -0.88, "hydrogen_bonds_accepted": 1, "angle_from_the_leaving_atom": 99}, {"atoms": "Si5–O7", "group": "OH", "length_ang": 1.643, "bond_order": 0.76, "charge": -0.9, "hydrogen_bonds_accepted": 0, "angle_from_the_leaving_atom": 100}, {"atoms": "Si5–O8", "group": "OH", "length_ang": 1.666, "bond_order": 0.69, "charge": -0.87, "hydrogen_bonds_accepted": 1, "angle_from_the_leaving_atom": 99}, {"atoms": "Si5–O15", "group": "OH₂", "length_ang": 2.279, "bond_order": 0.22, "charge": -0.73, "hydrogen_bonds_accepted": 0, "angle_from_the_leaving_atom": 177}]}, {"point": "intermediate 1", "what": "an adduct", "molecules": "BSiH₇O₇ + H₃PO₄ + 3 H₂O", "free_energy_at_25_C_kJ_per_mol": {"ωB97M-V": 55.2, "PBE0-D3(BJ)": 54.5, "r²SCAN-D4": 48.0, "LC-ωPBE-D3(BJ)": 56.3}, "energy_without_thermal_terms_by_ωB97M-V_kJ_per_mol": -25.1, "centre": "Si5", "centre's_charge": 1.89, "centre's_neighbours": [{"atoms": "Si5–O4", "group": "O(B), which leaves", "length_ang": 1.737, "bond_order": 0.54, "charge": -0.84, "hydrogen_bonds_accepted": 1}, {"atoms": "Si5–O6", "group": "OH", "length_ang": 1.671, "bond_order": 0.68, "charge": -0.85, "hydrogen_bonds_accepted": 1, "angle_from_the_leaving_atom": 92}, {"atoms": "Si5–O7", "group": "OH", "length_ang": 1.664, "bond_order": 0.71, "charge": -0.89, "hydrogen_bonds_accepted": 1, "angle_from_the_leaving_atom": 94}, {"atoms": "Si5–O8", "group": "OH", "length_ang": 1.656, "bond_order": 0.72, "charge": -0.88, "hydrogen_bonds_accepted": 1, "angle_from_the_leaving_atom": 94}, {"atoms": "Si5–O15", "group": "OH₂", "length_ang": 1.968, "bond_order": 0.37, "charge": -0.71, "hydrogen_bonds_accepted": 0, "angle_from_the_leaving_atom": 177}]}, {"point": "saddle 2", "what": "Between the two ends of its descents, H31 moves from O15 to O16 and H33 moves from O16 to O17.", "unstable_mode_per_cm": "515i", "that_mode_mostly_changes": ["O16–H33", "O17–H33"], "free_energy_at_25_C_kJ_per_mol": {"ωB97M-V": 71.7, "PBE0-D3(BJ)": 62.9, "r²SCAN-D4": 53.2, "LC-ωPBE-D3(BJ)": 66.2}, "energy_without_thermal_terms_by_ωB97M-V_kJ_per_mol": 1.0, "centre": "Si5", "centre's_charge": 1.87, "centre's_neighbours": [{"atoms": "Si5–O4", "group": "O(B), which leaves", "length_ang": 1.811, "bond_order": 0.47, "charge": -0.83, "hydrogen_bonds_accepted": 1}, {"atoms": "Si5–O6", "group": "OH", "length_ang": 1.701, "bond_order": 0.64, "charge": -0.85, "hydrogen_bonds_accepted": 1, "angle_from_the_leaving_atom": 87}, {"atoms": "Si5–O7", "group": "OH", "length_ang": 1.674, "bond_order": 0.71, "charge": -0.92, "hydrogen_bonds_accepted": 0, "angle_from_the_leaving_atom": 90}, {"atoms": "Si5–O8", "group": "OH", "length_ang": 1.681, "bond_order": 0.68, "charge": -0.88, "hydrogen_bonds_accepted": 1, "angle_from_the_leaving_atom": 91}, {"atoms": "Si5–O15", "group": "OH", "length_ang": 1.771, "bond_order": 0.55, "charge": -0.88, "hydrogen_bonds_accepted": 1, "angle_from_the_leaving_atom": 174}], "other_changing_bonds": [{"atoms": "O15–H31", "length_ang": 1.573, "bond_order": 0.17}, {"atoms": "O16–H31", "length_ang": 1.022, "bond_order": 0.67}, {"atoms": "O16–H33", "length_ang": 1.236, "bond_order": 0.39}, {"atoms": "O17–H33", "length_ang": 1.183, "bond_order": 0.44}]}, {"point": "intermediate 2", "what": "an adduct", "molecules": "BSiH₆O₇⁻ + H₃PO₄ + H₃O⁺ + 2 H₂O", "free_energy_at_25_C_kJ_per_mol": {"ωB97M-V": 69.5, "PBE0-D3(BJ)": 62.4, "r²SCAN-D4": 54.0, "LC-ωPBE-D3(BJ)": 67.0}, "energy_without_thermal_terms_by_ωB97M-V_kJ_per_mol": -13.8, "centre": "Si5", "centre's_charge": 1.88, "centre's_neighbours": [{"atoms": "Si5–O4", "group": "O(B), which leaves", "length_ang": 1.809, "bond_order": 0.47, "charge": -0.83, "hydrogen_bonds_accepted": 1}, {"atoms": "Si5–O6", "group": "OH", "length_ang": 1.699, "bond_order": 0.64, "charge": -0.85, "hydrogen_bonds_accepted": 1, "angle_from_the_leaving_atom": 87}, {"atoms": "Si5–O7", "group": "OH", "length_ang": 1.7, "bond_order": 0.65, "charge": -0.86, "hydrogen_bonds_accepted": 1, "angle_from_the_leaving_atom": 89}, {"atoms": "Si5–O8", "group": "OH", "length_ang": 1.678, "bond_order": 0.69, "charge": -0.88, "hydrogen_bonds_accepted": 1, "angle_from_the_leaving_atom": 90}, {"atoms": "Si5–O15", "group": "OH", "length_ang": 1.753, "bond_order": 0.58, "charge": -0.9, "hydrogen_bonds_accepted": 1, "angle_from_the_leaving_atom": 174}]}, {"point": "saddle 3", "what": "Between the two ends of its descents, Si5–O4 breaks and H26 moves from O12 to O4.", "unstable_mode_per_cm": "538i", "that_mode_mostly_changes": ["O12–H26", "O4–H26"], "free_energy_at_25_C_kJ_per_mol": {"ωB97M-V": 69.7, "PBE0-D3(BJ)": 61.0, "r²SCAN-D4": 51.7, "LC-ωPBE-D3(BJ)": 65.8}, "energy_without_thermal_terms_by_ωB97M-V_kJ_per_mol": -5.0, "centre": "Si5", "centre's_charge": 1.88, "centre's_neighbours": [{"atoms": "Si5–O4", "group": "OH(B), which leaves", "length_ang": 1.919, "bond_order": 0.38, "charge": -0.76, "hydrogen_bonds_accepted": 0}, {"atoms": "Si5–O6", "group": "OH", "length_ang": 1.684, "bond_order": 0.67, "charge": -0.85, "hydrogen_bonds_accepted": 1, "angle_from_the_leaving_atom": 84}, {"atoms": "Si5–O7", "group": "OH", "length_ang": 1.684, "bond_order": 0.67, "charge": -0.86, "hydrogen_bonds_accepted": 1, "angle_from_the_leaving_atom": 87}, {"atoms": "Si5–O8", "group": "OH", "length_ang": 1.668, "bond_order": 0.7, "charge": -0.87, "hydrogen_bonds_accepted": 1, "angle_from_the_leaving_atom": 87}, {"atoms": "Si5–O15", "group": "OH", "length_ang": 1.728, "bond_order": 0.61, "charge": -0.9, "hydrogen_bonds_accepted": 1, "angle_from_the_leaving_atom": 175}], "other_changing_bonds": [{"atoms": "O4–H26", "length_ang": 1.176, "bond_order": 0.42}, {"atoms": "O12–H26", "length_ang": 1.23, "bond_order": 0.39}]}, {"point": "the products' complex", "molecules": "SiH₄O₄ + H₃PO₄ + BH₃O₃ + 3 H₂O", "free_energy_at_25_C_kJ_per_mol": {"ωB97M-V": 19.5, "PBE0-D3(BJ)": 13.6, "r²SCAN-D4": 11.6, "LC-ωPBE-D3(BJ)": 19.8}, "energy_without_thermal_terms_by_ωB97M-V_kJ_per_mol": -46.6, "centre": "Si5", "centre's_charge": 1.95, "centre's_neighbours": [{"atoms": "Si5–O4", "group": "OH(B), which leaves", "length_ang": 3.353, "bond_order": 0, "charge": -0.75, "hydrogen_bonds_accepted": 1}, {"atoms": "Si5–O6", "group": "OH", "length_ang": 1.65, "bond_order": 0.7, "charge": -0.87, "hydrogen_bonds_accepted": 1}, {"atoms": "Si5–O7", "group": "OH", "length_ang": 1.628, "bond_order": 0.75, "charge": -0.91, "hydrogen_bonds_accepted": 1}, {"atoms": "Si5–O8", "group": "OH", "length_ang": 1.631, "bond_order": 0.77, "charge": -0.91, "hydrogen_bonds_accepted": 0}, {"atoms": "Si5–O15", "group": "OH", "length_ang": 1.633, "bond_order": 0.75, "charge": -0.89, "hydrogen_bonds_accepted": 1}]}], "barrier": {"at_25_C_kJ_per_mol": {"ωB97M-V": 71.7, "PBE0-D3(BJ)": 67.8, "r²SCAN-D4": 62.3, "LC-ωPBE-D3(BJ)": 70.7, "ωB97M-V in C-PCM": 72.6}, "range_over_the_methods_kJ_per_mol": 10.3, "that_range_as_percent_of_ωB97M-V's_barrier": 14, "by_ωB97M-V_it_runs": "from the separate reactants to saddle 2", "its_parts_by_ωB97M-V_kJ_per_mol": {"energy_in_a_vacuum": -40.4, "the_continuum": 41.4, "zero_point_energy": 6.0, "thermal_enthalpy": -8.0, "minus_T_times_entropy": 72.7}, "the_same_rise_by_the_structures'_B3LYP-D4_kJ_per_mol": 67.9}, "rates": [{"celsius": 25, "barrier_by_ωB97M-V_kJ_per_mol": 71.7, "log10_of_the_rate_per_second_with_1_mol_per_L_of_etchant": {"ωB97M-V": 0.2, "PBE0-D3(BJ)": 0.9, "r²SCAN-D4": 1.9, "LC-ωPBE-D3(BJ)": 0.4, "ωB97M-V in C-PCM": 0.1}, "log10_of_the_dilute_rate_constant_from_the_separate_reactants_by_ωB97M-V_L_per_mol_s": 0.2}, {"celsius": 80, "barrier_by_ωB97M-V_kJ_per_mol": 85.2, "log10_of_the_rate_per_second_with_1_mol_per_L_of_etchant": {"ωB97M-V": 0.3, "PBE0-D3(BJ)": 1.1, "r²SCAN-D4": 1.9, "LC-ωPBE-D3(BJ)": 0.6, "ωB97M-V in C-PCM": 0.1}}, {"celsius": 160, "barrier_by_ωB97M-V_kJ_per_mol": 105.2, "log10_of_the_rate_per_second_with_1_mol_per_L_of_etchant": {"ωB97M-V": 0.3, "PBE0-D3(BJ)": 1.2, "r²SCAN-D4": 1.9, "LC-ωPBE-D3(BJ)": 0.9, "ωB97M-V in C-PCM": 0.2}}], "another_path": {"mechanism": "associative: the centre takes a new group, and the bond breaks afterwards", "points": ["the reactants' complex", "saddle 1", "intermediate 1", {"point": "saddle 4", "what": "Between the two ends of its descents, Si5–O4 breaks, H26 moves from O12 to O4, H28 moves from O15 to O16 and H30 moves from O16 to O17.", "unstable_mode_per_cm": "689i", "that_mode_mostly_changes": ["O4–H26", "O12–H26"], "free_energy_at_25_C_kJ_per_mol": {"ωB97M-V": 80.8, "PBE0-D3(BJ)": 71.4, "r²SCAN-D4": 60.9, "LC-ωPBE-D3(BJ)": 76.2}, "energy_without_thermal_terms_by_ωB97M-V_kJ_per_mol": 20.5, "centre": "Si5", "centre's_charge": 1.88, "centre's_neighbours": [{"atoms": "Si5–O4", "group": "O(B), which leaves", "length_ang": 1.907, "bond_order": 0.4, "charge": -0.77, "hydrogen_bonds_accepted": 1}, {"atoms": "Si5–O6", "group": "OH", "length_ang": 1.689, "bond_order": 0.65, "charge": -0.86, "hydrogen_bonds_accepted": 1, "angle_from_the_leaving_atom": 84}, {"atoms": "Si5–O7", "group": "OH", "length_ang": 1.648, "bond_order": 0.76, "charge": -0.92, "hydrogen_bonds_accepted": 0, "angle_from_the_leaving_atom": 94}, {"atoms": "Si5–O8", "group": "OH", "length_ang": 1.665, "bond_order": 0.71, "charge": -0.9, "hydrogen_bonds_accepted": 1, "angle_from_the_leaving_atom": 89}, {"atoms": "Si5–O15", "group": "OH", "length_ang": 1.781, "bond_order": 0.53, "charge": -0.83, "hydrogen_bonds_accepted": 1, "angle_from_the_leaving_atom": 173}], "other_changing_bonds": [{"atoms": "O4–H26", "length_ang": 1.235, "bond_order": 0.37}, {"atoms": "O12–H26", "length_ang": 1.178, "bond_order": 0.45}, {"atoms": "O15–H28", "length_ang": 1.363, "bond_order": 0.29}, {"atoms": "O16–H28", "length_ang": 1.1, "bond_order": 0.54}, {"atoms": "O16–H30", "length_ang": 1.051, "bond_order": 0.61}, {"atoms": "O17–H30", "length_ang": 1.478, "bond_order": 0.22}], "other_imaginary_modes_counted_as_real_per_cm": ["73i", "6i"]}, "the products' complex"], "barrier_at_25_C_kJ_per_mol": {"ωB97M-V": 80.8, "PBE0-D3(BJ)": 71.4, "r²SCAN-D4": 62.3, "LC-ωPBE-D3(BJ)": 76.2, "ωB97M-V in C-PCM": 85.0}}, "net_reaction": {"about": "That bond's reaction with the neutral reagent, between separate molecules in the continuum with no explicit water, each at 1 mol/L but for water, which is pure. Against eight measured equilibria, ωB97M-V's net reactions are 28 kJ/mol (109%) too favourable for the four in which HF replaces a borate's OH, and 6 (47%) off on average for the rest.", "smiles": "O + OB(O)O[Si](O)(O)O >> OB(O)O + O[Si](O)(O)O", "free_energy_at_25_C_kJ_per_mol": {"ωB97M-V": -10.5, "PBE0-D3(BJ)": -11.5, "r²SCAN-D4": -11.2, "LC-ωPBE-D3(BJ)": -10.7, "CCSD(T)": -9.6}, "energy_without_thermal_terms_by_ωB97M-V_kJ_per_mol": 4.2}, "other_saddles_or_held_points": {"about": "These are the structures' own B3LYP-D4 energies, with no thermal terms, above the reactants' complex. None is on the paths above.", "list": [{"between": ["the products' complex", "an adduct"], "is_a_saddle": true, "energy_kJ_per_mol": 75.1, "changing_bonds_ang": ["O–Si 2.04", "O–H 1.18", "O–H 1.25", "O–H 1.60"]}, {"between": ["intermediate 1", "an adduct"], "is_a_saddle": true, "energy_kJ_per_mol": 76.6, "changing_bonds_ang": ["O–H 1.15", "O–H 1.27"]}]}, "starts_in_the_search": 8374, "series": ["Si(OH)₃ bound to a glass's dopant through O, in which what changes is the group that leaves", "Si(OH)₃–OB(OH)₂ with each etchant"], "structures_ang": {"the separate cluster": ["O 2.422 1.452 0.560", "B 1.533 0.458 0.258", "O 1.956 -0.838 0.142", "O 0.203 0.745 0.060", "Si -1.135 -0.137 -0.262", "O -1.400 -1.011 1.094", "O -0.992 -1.056 -1.603", "O -2.360 0.864 -0.652", "H 2.009 2.328 0.617", "H 2.907 -0.954 0.293", "H -2.158 -1.614 1.121", "H -0.351 -1.783 -1.606", "H -2.633 1.546 -0.021"], "the reactants' complex": ["O -0.517 1.663 -1.491", "B -0.439 1.560 -0.124", "O -1.569 1.684 0.628", "O 0.793 1.389 0.459", "Si 2.172 0.576 0.702", "O 3.423 1.612 0.865", "O 2.410 -0.488 -0.531", "O 2.151 -0.244 2.102", "O -1.285 1.115 3.307", "O -0.866 -1.482 -0.107", "P -0.269 -2.728 -0.864", "O 1.231 -2.871 -0.383", "O -0.278 -2.285 -2.372", "O -0.989 -4.005 -0.679", "O -2.983 1.787 -2.567", "O 1.056 -0.063 -2.798", "O -0.337 -1.278 2.444", "H -1.443 1.734 -1.843", "H -1.428 1.547 1.592", "H -0.769 -0.486 2.852", "H 2.052 -0.267 -1.432", "H 1.755 -2.016 -0.399", "H -0.609 1.602 3.806", "H -3.557 2.449 -2.148", "H 3.705 2.135 0.100", "H 1.310 -0.720 2.316", "H 1.385 0.195 -3.673", "H -3.448 0.945 -2.433", "H -2.098 1.197 3.830", "H 0.226 -1.439 -2.593", "H 0.469 0.668 -2.470", "H -0.542 -2.035 3.014", "H -0.713 -1.452 0.891"], "saddle 1": ["O -1.681 2.709 -2.273", "B -1.498 2.342 -0.954", "O -2.589 2.018 -0.190", "O -0.216 2.318 -0.501", "Si 0.743 1.359 0.485", "O -0.445 0.594 1.332", "O 1.676 2.519 1.180", "O 1.428 0.386 -0.680", "O 1.434 -2.513 1.946", "O -1.768 -1.243 -0.057", "P -0.983 -2.150 -1.078", "O 0.547 -2.088 -0.674", "O -1.121 -1.499 -2.503", "O -1.494 -3.533 -1.084", "O 2.120 0.139 1.830", "O 0.174 0.710 -3.113", "O -0.252 -0.959 3.474", "H -2.607 2.697 -2.557", "H -2.325 1.695 0.688", "H -1.127 -1.342 3.639", "H 1.467 3.418 0.882", "H 0.968 -1.168 -0.678", "H 1.111 -2.630 1.029", "H 1.991 -0.840 1.837", "H -0.299 0.073 2.174", "H 1.137 0.617 -1.596", "H -0.434 1.479 -3.085", "H 3.049 0.282 1.593", "H 2.052 -3.239 2.118", "H -0.633 -0.638 -2.701", "H 0.569 0.701 -3.999", "H 0.276 -1.682 3.068", "H -1.271 -0.531 0.449"], "intermediate 1": ["O -2.453 2.771 -0.173", "B -1.485 2.072 -0.839", "O -1.469 2.082 -2.219", "O -0.502 1.357 -0.206", "Si -0.268 0.797 1.422", "O -0.910 -0.699 1.047", "O 1.385 0.980 1.381", "O -1.227 1.966 2.098", "O -1.011 0.292 -4.352", "O 1.793 -2.402 -1.499", "P 0.758 -1.460 -1.993", "O 1.165 0.041 -1.730", "O 0.535 -1.619 -3.534", "O -0.676 -1.657 -1.370", "O 0.007 0.082 3.234", "O 1.129 -2.233 3.152", "O 2.692 -1.580 1.051", "H -2.305 2.696 0.793", "H -2.155 2.654 -2.595", "H -0.792 -1.341 -0.419", "H 1.716 1.469 0.612", "H -1.460 1.900 3.035", "H -1.899 -0.020 -4.589", "H -1.145 0.878 -3.573", "H -0.986 -1.383 1.728", "H 0.498 0.606 -1.232", "H -0.086 -0.904 -3.916", "H 0.487 -0.823 3.287", "H 0.476 0.677 3.843", "H 1.758 -2.128 2.388", "H 1.673 -2.485 3.914", "H 2.350 -0.663 1.082", "H 2.405 -1.922 0.174"], "saddle 2": ["O -2.544 2.745 -0.167", "B -1.519 2.098 -0.805", "O -1.501 2.085 -2.192", "O -0.500 1.476 -0.148", "Si -0.284 0.928 1.565", "O -0.988 -0.541 1.076", "O 1.357 1.236 1.451", "O -1.305 2.149 2.105", "O -0.865 0.368 -4.325", "O 1.660 -2.341 -1.259", "P 0.681 -1.368 -1.828", "O 1.120 0.118 -1.582", "O 0.552 -1.577 -3.373", "O -0.779 -1.517 -1.271", "O -0.047 0.217 3.170", "O 1.356 -1.961 3.026", "O 2.758 -1.958 1.057", "H -2.379 2.700 0.802", "H -2.225 2.605 -2.573", "H -0.910 -1.161 -0.320", "H 1.631 1.686 0.640", "H -1.548 2.098 3.041", "H -1.731 0.082 -4.656", "H -1.064 0.940 -3.548", "H -1.071 -1.213 1.768", "H 0.457 0.711 -1.072", "H -0.020 -0.854 -3.815", "H 0.724 -2.698 3.011", "H 0.419 0.792 3.794", "H 2.293 -2.116 0.166", "H 0.807 -1.103 3.111", "H 3.427 -2.655 1.158", "H 2.035 -1.973 1.993"], "intermediate 2": ["O -2.437 2.764 -0.153", "B -1.473 2.048 -0.811", "O -1.526 1.958 -2.192", "O -0.442 1.420 -0.172", "Si -0.251 0.829 1.526", "O -1.089 -0.563 1.031", "O 1.435 0.909 1.325", "O -1.083 2.175 2.084", "O -0.924 0.159 -4.326", "O 1.767 -2.285 -1.216", "P 0.738 -1.407 -1.851", "O 1.100 0.112 -1.716", "O 0.614 -1.715 -3.380", "O -0.712 -1.600 -1.282", "O -0.048 0.101 3.109", "O 1.102 -2.354 2.986", "O 2.553 -1.461 1.102", "H -2.221 2.766 0.806", "H -2.247 2.483 -2.570", "H -0.888 -1.216 -0.352", "H 1.731 1.439 0.569", "H -1.298 2.158 3.028", "H -1.798 -0.154 -4.606", "H -1.099 0.750 -3.559", "H -1.198 -1.234 1.722", "H 0.466 0.681 -1.144", "H 0.004 -1.040 -3.839", "H 0.653 -1.481 3.158", "H 0.496 0.616 3.722", "H 2.027 -1.946 1.853", "H 1.583 -2.574 3.799", "H 2.209 -0.507 1.154", "H 2.257 -1.832 0.192"], "saddle 3": ["O -2.417 2.757 -0.186", "B -1.478 2.038 -0.859", "O -1.540 1.913 -2.228", "O -0.427 1.419 -0.210", "Si -0.236 0.826 1.606", "O -1.066 -0.538 1.071", "O 1.428 0.945 1.372", "O -1.075 2.198 2.049", "O -0.796 0.146 -4.359", "O 1.862 -2.226 -1.132", "P 0.816 -1.359 -1.778", "O 1.057 0.143 -1.607", "O 0.739 -1.707 -3.312", "O -0.642 -1.692 -1.247", "O -0.058 0.139 3.181", "O 1.207 -2.306 3.101", "O 2.609 -1.423 1.153", "H -2.188 2.765 0.771", "H -2.273 2.416 -2.617", "H -0.852 -1.282 -0.352", "H 1.725 1.483 0.623", "H -1.322 2.242 2.985", "H -1.650 -0.180 -4.684", "H -1.019 0.727 -3.598", "H -1.197 -1.210 1.757", "H 0.282 0.815 -0.929", "H 0.141 -1.053 -3.801", "H 0.563 -2.996 2.881", "H 0.472 0.657 3.804", "H 2.083 -1.910 1.894", "H 0.678 -1.475 3.223", "H 2.262 -0.478 1.204", "H 2.314 -1.793 0.222"], "the products' complex": ["O -2.892 2.929 -0.695", "B -1.890 2.139 -1.194", "O -2.192 1.232 -2.188", "O -0.617 2.246 -0.717", "Si 0.102 0.658 2.148", "O -0.874 -0.430 1.382", "O 1.540 0.618 1.385", "O -0.567 2.145 2.173", "O -0.643 0.379 -4.320", "O 2.039 -2.092 -1.174", "P 0.945 -1.073 -1.619", "O 1.256 0.349 -1.254", "O 0.831 -1.344 -3.146", "O -0.440 -1.520 -1.005", "O 0.285 0.120 3.678", "O 1.103 -2.677 3.410", "O 2.727 -1.926 1.286", "H -2.596 3.522 0.013", "H -3.128 1.238 -2.441", "H -0.640 -1.123 -0.109", "H 1.533 0.624 0.390", "H -0.663 2.531 1.279", "H -1.256 -0.011 -4.964", "H -1.212 0.722 -3.590", "H -1.822 -0.433 1.587", "H 0.022 1.574 -1.061", "H 0.233 -0.679 -3.659", "H 0.294 -3.172 3.214", "H 0.758 0.652 4.337", "H 2.154 -2.368 1.957", "H 0.794 -1.779 3.644", "H 2.521 -0.977 1.425", "H 2.296 -2.073 -0.172"], "saddle 4": ["O -2.856 2.546 -0.143", "B -1.958 1.911 -0.965", "O -1.918 2.233 -2.294", "O -1.123 0.970 -0.416", "Si -0.854 0.227 1.319", "O -1.208 -1.242 0.564", "O -2.047 1.133 2.006", "O 0.708 0.803 1.288", "O 1.861 2.260 -0.743", "O 2.089 -1.772 -1.620", "P 0.815 -1.302 -2.231", "O 0.496 0.195 -2.025", "O 0.903 -1.585 -3.793", "O -0.458 -2.115 -1.768", "O -0.558 -0.659 2.835", "O 1.159 -2.417 2.747", "O 2.552 -1.232 1.022", "H -3.427 3.196 -0.580", "H -1.264 1.735 -2.809", "H -0.809 -1.811 -0.869", "H -2.504 1.775 1.428", "H 0.986 1.423 0.573", "H 1.439 3.087 -1.023", "H 1.562 1.594 -1.396", "H -1.229 -2.003 1.164", "H -0.309 0.536 -1.236", "H 0.127 -1.301 -4.308", "H 0.390 -1.638 2.854", "H -0.452 -0.100 3.619", "H 1.818 -2.036 2.022", "H 1.646 -2.495 3.586", "H 2.013 -0.410 1.110", "H 2.408 -1.507 0.081"]}, "run_times": ["search by a learned potential (OrbMol-v2) plus a model of solvation (33 atoms): 647 s on 32 vCPUs (Intel Xeon).", "convergence of saddles, with the descents to their ends, by B3LYP-D4 in C-PCM water, in PySCF, 7 runs (33 atoms): 924 to 1,228 s each on 16 vCPUs (AMD EPYC, Intel Xeon).", "relaxation of the lowest candidates by B3LYP-D4 in C-PCM water, in PySCF, 6 runs (33 atoms): 239 to 794 s each on 16 vCPUs (AMD EPYC).", "vibrations by B3LYP-D4 in C-PCM water, in PySCF, 9 runs (33 atoms): 1,103 to 1,932 s each on 32 vCPUs (AMD EPYC, Intel Xeon).", "def2-TZVPD single points in PySCF, in four functionals in SMD water, and in ωB97M-V also in C-PCM and a vacuum, 11 runs (33 atoms): 1,013 to 1,682 s each on 8 vCPUs (AMD EPYC, Intel Xeon).", "search by a learned potential (OrbMol-v2) plus a model of solvation, 3 runs (13 to 20 atoms): 172 to 636 s each on 16 vCPUs (AMD EPYC, Intel Xeon).", "relaxation of the lowest candidates by B3LYP-D4 in C-PCM water, in PySCF, 4 runs (3 to 13 atoms): 17 to 233 s each on 4 vCPUs (AMD EPYC).", "vibrations by B3LYP-D4 in C-PCM water, in PySCF, 3 runs (13 to 20 atoms): 165 to 352 s each on 16 vCPUs (AMD EPYC, Intel Xeon).", "relaxation of the lowest candidates by B3LYP-D4 in C-PCM water, in PySCF, 2 runs (20 atoms): 146 to 182 s each on 8 vCPUs (AMD EPYC).", "def2-TZVPD single points in PySCF, in four functionals in SMD water, and in ωB97M-V also in C-PCM and a vacuum, 6 runs (3 to 20 atoms): 18 to 464 s each on 4 vCPUs (AMD EPYC, Intel Xeon).", "search by a learned potential (OrbMol-v2) plus a model of solvation, 3 runs (3 to 9 atoms): 10 to 208 s each on 4 vCPUs (AMD EPYC).", "vibrations by B3LYP-D4 in C-PCM water, in PySCF, 3 runs (3 to 9 atoms): 7 to 62 s each on 4 vCPUs (AMD EPYC)."]}